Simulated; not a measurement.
{"formula": "Na2ZnSn3", "space_group": "Cm", "property": "electric field gradients and quadrupole couplings", "method": {"name": "r²SCAN", "program": "dft", "known_error": "In our tests on 74 crystals, 83 quadrupole couplings of various elements lay typically 10% from the measured ones, and within 25% four times in five, though small ones can be far off."}, "notes": ["The gradients are for atoms at rest. Vzz is the tensor's principal value of largest size. A coupling is the size of eQVzz/h, for the isotope's tabulated quadrupole moment Q (Stone, IAEA, INDC(NDS)-0833, 2021). A site's number counts its element's sites in the structure's order.", "Spin–orbit coupling is left out, which can move the gradients at and beside Sn. In our tests it moved some heavy elements' by next to nothing, and Bi's in Bi₂Se₃ by over half."], "caution": "Some of these results are doubtful; see the notes after them.", "values": {"sites": {"Na1": {"Vzz_1e21_V_per_m2": -0.14, "asymmetry": 0.68, "Vzz_axis": "at 19° to its shortest bond (to Sn)", "isotope": "23Na", "quadrupole_coupling_size_MHz": 0.362, "highest_NQR_line_MHz": 0.195}, "Na2": {"Vzz_1e21_V_per_m2": 0.28, "asymmetry": 0.23, "Vzz_axis": "at 61° to its shortest bond (to Sn)", "isotope": "23Na", "quadrupole_coupling_size_MHz": 0.713, "highest_NQR_line_MHz": 0.36}, "Zn": {"Vzz_1e21_V_per_m2": 1.04, "asymmetry": 0.4, "isotope": "67Zn", "quadrupole_coupling_size_MHz": 3.07, "highest_NQR_line_MHz": 0.895}, "Sn1": {"Vzz_1e21_V_per_m2": -9.55, "asymmetry": 0.82}, "Sn2": {"Vzz_1e21_V_per_m2": -9.62, "asymmetry": 0.51}, "Sn3": {"Vzz_1e21_V_per_m2": -12.4, "asymmetry": 0.65}}}, "structure": {"cell": {"a": 11.189, "b": 4.899, "c": 7.917, "beta": 133.73}, "sites": [["Na", "2a", 0, 0, 0], ["Na", "2a", 0.1261, 0, 0.6371], ["Zn", "2a", 0.3884, 0, 0.2251], ["Sn", "2a", 0.4052, 0, 0.5879], ["Sn", "2a", 0.6998, 0, 0.4047], ["Sn", "2a", 0.7329, 0, 0.0604]], "relaxed_in": "r²SCAN", "starting_structure": "a calculated one from the Alexandria database"}, "ground_state": {"method": "r²SCAN", "program": "dft", "energy_above_hull_meV_per_atom": 25, "magnetic_order": "none"}, "notes_on_the_results": {"notes": ["At Zn, Sn1, Sn2 and Sn3, a coarser mesh of k-points may change the gradient by up to a quarter, or by 0.04 × 10²¹ V/m² where it is small.", "Where the asymmetry is near 1, Vzz's sign and axis say little."]}, "run_times": {"this_property": ["r²SCAN single point with electric field gradients, 2 runs (6 atoms): 22 s (1,215 k-points) and 38 s (2,592 k-points) on 16 vCPUs (Intel Xeon)."]}}